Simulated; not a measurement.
{"formula": "C14H11BrN2O4", "space_group": "P-1", "property": "band gap", "method": {"name": "HSE06, without phonons or spin–orbit coupling, but for the values that name the coupling", "program": "dft", "known_error": ""}, "notes": ["Coordinates of k are in the reciprocal axes of the conventional cell."], "values": {"band_gap_eV": 2.58, "gap_type": "indirect, but nearly direct", "valence_top_at": "Γ", "conduction_bottom_at": "zone-boundary point k = (0, 0.5, 0)", "least_direct_gap_eV": 2.6, "least_direct_gap_at": "zone-boundary point k = (0, 0.5, 0)", "band_gap_with_spin_orbit_eV": 2.58}, "structure": {"cell": {"a": 5.999, "b": 7.595, "c": 14.105, "alpha": 91.1, "beta": 85.85, "gamma": 78.97}, "sites": [["C", "2i", 0.0167, 0.0899, 0.1087], ["C", "2i", 0.0409, 0.3569, 0.3444], ["C", "2i", 0.0535, 0.4318, 0.2559], ["C", "2i", 0.1097, 0.0399, 0.7162], ["C", "2i", 0.1148, 0.9093, 0.2446], ["C", "2i", 0.1366, 0.4593, 0.7767], ["C", "2i", 0.1676, 0.6135, 0.601], ["C", "2i", 0.1765, 0.9772, 0.1573], ["C", "2i", 0.2073, 0.869, 0.8525], ["C", "2i", 0.2327, 0.1833, 0.4628], ["C", "2i", 0.2727, 0.9304, 0.7646], ["C", "2i", 0.276, 0.7851, 0.2997], ["C", "2i", 0.3477, 0.42, 0.721], ["C", "2i", 0.3566, 0.5036, 0.6337], ["H", "2i", 0.0663, 0.1457, 0.042], ["H", "2i", 0.1418, 0.0715, 0.4638], ["H", "2i", 0.1554, 0.0906, 0.6477], ["H", "2i", 0.1543, 0.285, 0.5172], ["H", "2i", 0.1851, 0.6752, 0.5329], ["H", "2i", 0.2117, 0.4058, 0.2115], ["H", "2i", 0.3505, 0.9469, 0.1258], ["H", "2i", 0.4105, 0.1355, 0.476], ["H", "2i", 0.447, 0.892, 0.7343], ["H", "2i", 0.4878, 0.7236, 0.1777], ["H", "2i", 0.5169, 0.481, 0.5912], ["O", "2i", 0.0872, 0.5745, 0.0877], ["O", "2i", 0.2373, 0.258, 0.3709], ["O", "2i", 0.2371, 0.7664, 0.3853], ["O", "2i", 0.2649, 0.292, 0.9055], ["N", "2i", 0.1023, 0.3883, 0.8705], ["N", "2i", 0.4656, 0.6944, 0.2472], ["Br", "2i", 0.4306, 0.7264, 0.9214]], "relaxed_in": "r²SCAN+rVV10", "starting_structure": "a measured one from the Crystallography Open Database"}, "ground_state": {"method": "r²SCAN+rVV10", "program": "dft", "energy_above_hull_meV_per_atom": 369, "band_gap_eV": 1.8, "magnetic_order": "none"}, "notes_on_the_results": {"notes": ["Spin–orbit coupling doesn't change the gap in r²SCAN on this structure, and so is taken not to change HSE06's."]}, "run_times": {"this_property": ["HSE06 single point with band energies (64 atoms, 18 k-points, bands at 7 k-points): 89 s on 32 vCPUs (Intel Xeon).", "r²SCAN single point, 2 runs (64 atoms): 14 s (18 k-points) and 31 s (80 k-points) on 16 vCPUs (Intel Xeon).", "r²SCAN single point with band energies, 2 runs (64 atoms, 18 k-points): 25 s (bands at 53 k-points) and 28 s (bands at 30 k-points) on 16 vCPUs (Intel Xeon).", "r²SCAN+SOC single point with band energies (64 atoms, 18 k-points, with a search for the band edges over many further k-points): 50 s on 16 vCPUs (Intel Xeon).", "Together these used 87 vCPU-minutes.", "Of these, the runs added for a study of the band edges with spin–orbit coupling (methods run: r²SCAN, r²SCAN+SOC) used 39 vCPU-minutes.", "A calculation may also rest on runs that weren't added for it."]}}